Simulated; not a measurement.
{"formula": "SrSnGe", "space_group": "P3m1", "property": "Mössbauer parameters", "of": {"nucleus": "119Sn"}, "method": {"name": "r²SCAN", "program": "dft", "known_error": "These runs use's own PAW data, which differ from the ground state's."}, "notes": ["The parameters are for atoms at rest. Velocities are for the γ ray of 23.87 keV. The splitting has the sign of eQVzz, for the excited level's tabulated quadrupole moment Q of −132 mb (Stone, IAEA, INDC(NDS)-0833, 2021).", "The isomer shift is against CaSnO₃ or SnO₂, from the density at the nucleus by a straight line that is fitted to the measured shifts of 27 sites. How well it ranks similar crystals hasn't been tested.", "Spin–orbit coupling is left out, which can move the gradients at and beside Sn. In our tests it moved some heavy elements' by next to nothing, and Bi's in Bi₂Se₃ by over half."], "caution": "The crystal's structure or ground state is in some doubt; see the notes after the results.", "values": {"sites": {"Sn": {"isomer_shift_mm_per_s": 2.08, "quadrupole_splitting_mm_per_s": 0.99, "Vzz_1e21_V_per_m2": -11.9, "asymmetry": 0, "Vzz_axis": "along c"}}}, "structure": {"cell": {"a": 4.337, "c": 5.393}, "sites": [["Sr", "1a", 0, 0, 0], ["Sn", "1b", "1/3", "2/3", 0.4361], ["Ge", "1c", "2/3", "1/3", 0.6477]], "relaxed_in": "r²SCAN", "starting_structure": "a guess, made by putting other elements into another crystal's structure, and relaxing or resizing it with learned potentials"}, "ground_state": {"method": "r²SCAN", "program": "dft", "energy_above_hull_meV_per_atom": 4, "magnetic_order": "none"}, "notes_on_the_results": {"notes": ["By Löwdin's projections in the DFT code, Sn's valence shell holds 1.35 s and 2.64 p electrons, of which the p orbital along the axis of Vzz holds 1.02 electrons, and the two across it 0.81 each on average. These counts move charge from anions to cations, so they compare only between sites with like neighbours, and to about 0.03 electron. In our tests such counts followed large changes of a gradient, but not always those of about 10%. In a few test crystals an s electron was worth about +3.6 mm/s of shift, and a p electron −0.4.", "The remaining notes are on the crystal's structure and ground state.", "The ground state's bands, in r²SCAN, touch or overlap only slightly, and that functional can close a real gap."]}, "run_times": {"this_property": ["r²SCAN single point with electric field gradients (3 atoms, 12,348 k-points): 87 s on 4 vCPUs (Intel Xeon).", "r²SCAN single point with electric field gradients on a coarser k-mesh as a check (3 atoms, 5,445 k-points): 1.8 min on 4 vCPUs (Intel Xeon).", "r²SCAN single point (3 atoms, 525 k-points): 7 s on 4 vCPUs (AMD EPYC).", "Together these used 14 vCPU-minutes."]}}